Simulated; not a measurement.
{"formula": "BaTb2PdO5", "space_group": "P4/mbm", "property": "dielectric response", "method": {"name": "r²SCAN perturbation theory, at 0 K", "program": "our DFT code", "known_error": "In our tests against measurements, in r²SCAN, electronic permittivities over 5, in transition metals' compounds, were typically 16% too high (12 crystals), and static ones from 20 to 40 were 16% off (20, mostly measured at room temperature); in oxides with 4f in the core, three electronic ones were within 7% and four static ones under 30 were 1 to 22% off."}, "notes": ["The indices and the reflectance, at normal incidence, hold well below the gap and above the vibrations, and the polarisability is by Clausius and Mossotti's relation. A single permittivity is a mean over directions, and the single index and the reflectance follow from the mean electronic permittivity. The principal indices are listed lowest first, and the birefringence is their spread.", "Tensors have x along a and y in the plane of a and b, and a Born tensor is that of the atom at its site's listed position, with a row for each direction of the field. An element's sites are numbered in the structure's order.", "The listed frequencies are harmonic, at Γ and transverse, with each degenerate set given once. Stability away from Γ wasn't calculated.", "The remaining notes are on the crystal's structure and ground state.", "Tb is calculated as trivalent, with its 4f electrons held in the core, so their moment and levels are left out. Its PAW file is pslibrary's, regenerated with an added f projector that was set by agreement with VASP.", "Tb's filled 4f level can really lie above the anions' bands, and narrow the gap greatly.", "The gap in r²SCAN is usually too narrow, unless a real 4f level lies inside it."], "values": {"static_permittivity": 22.7, "electronic_permittivity": 5.12, "ionic_permittivity": 17.6, "refractive_index": 2.26, "principal_refractive_indices": [2.219, 2.219, 2.347], "birefringence": 0.128, "reflectance_below_the_gap": 0.15, "electronic_polarisability_Å3_per_formula_unit": 17.4, "static_permittivity_tensor": [[22.6, 0, 0], [0, 22.6, 0], [0, 0, 22.8]], "electronic_permittivity_tensor": [[4.92, 0, 0], [0, 4.92, 0], [0, 0, 5.51]], "born_charges_e": [{"site": "Ba", "mean": 2.84, "tensor": [[2.9, -0.09, 0], [0.09, 2.9, 0], [0, 0, 2.73]]}, {"site": "Tb", "mean": 4.18, "tensor": [[4.19, 0.51, 0], [0.51, 4.19, 0], [0, 0, 4.16]]}, {"site": "Pd", "mean": 1.12, "tensor": [[0.35, -0.99, 0], [-0.99, 0.35, 0], [0, 0, 2.66]]}, {"site": "O1", "mean": -2.68, "tensor": [[-2.92, 0.34, 0], [-0.34, -2.92, 0], [0, 0, -2.21]]}, {"site": "O2", "mean": -2.41, "tensor": [[-2.18, -0.33, 0.43], [-0.33, -2.18, 0.43], [0.63, 0.63, -2.88]]}], "infrared_active_frequencies_cm-1": [93, 93, 100, 135, 147, 192, 206, 229, 288, 323, 344, 368, 439, 602, 666], "permittivity_that_each_adds": [0.31, 3.3, 0.07, 5.43, 0.2, 1.34, 0.55, 3.34, 0.9, 0.05, 0.79, 0.48, 0.01, 0.52, 0.26], "other_optical_frequencies_cm-1": [75, 88, 113, 115, 140, 154, 158, 165, 172, 227, 237, 244, 259, 305, 368, 370, 392, 400, 591, 617, 700, 712], "highest_polar_longitudinal_frequency_cm-1": 707}, "structure": {"cell": {"a": 6.547, "c": 5.864}, "sites": [["Ba", "2a", 0, 0, 0], ["Tb", "4h", 0.1729, 0.6729, 0.5], ["Pd", "2d", 0, 0.5, 0], ["O", "2b", 0, 0, 0.5], ["O", "8k", 0.3592, 0.8592, 0.2577]], "relaxed_in": "r²SCAN", "starting_structure": "a measured one from the Crystallography Open Database"}, "ground_state": {"method": "r²SCAN", "program": "our DFT code", "energy_above_hull_meV_per_atom": 0, "magnetic_order_without_4f_moments": "none"}, "notes_on_the_results": {"notes": ["Of the 17.6 that the ions add to the mean permittivity, 5.43 comes from the vibration at 135 cm⁻¹ (kinetic energy 49% Pd, 19% Ba, 17% Tb and 15% O), 3.34 from that at 229 cm⁻¹ (77% O and 20% Pd) and 3.30 from that at 93 cm⁻¹ (73% Ba and 13% Pd). The lowest vibration that adds 0.1 or more is at 93 cm⁻¹ (78% Ba and 15% Pd), and adds 0.31. The polar vibrations' mean frequency, weighted by what each adds and taken over inverse squares, is 142 cm⁻¹.", "The lowest optical vibration's kinetic energy is 100% Tb, and the highest one's 99% O.", "The structure's symmetry forbids piezoelectricity."]}, "run_times": {"this_property": ["Our DFT code, r²SCAN DFPT Γ-point phonons, permittivity and Born charges with their ground state (18 atoms, 54 k-points, 96-point k-mesh for the field's response in a reduced basis): 4.2 min on 16 vCPUs (AMD EPYC)."]}}